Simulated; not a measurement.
{"formula": "CaCeReH6", "space_group": "F-43m", "property": "effective masses", "method": {"name": "r²SCAN without spin–orbit coupling or phonons, as the bare bands' conductivity masses, averaged over each edge's carriers at 300 K", "program": "The DFT code and BoltzTraP2 26.3.1"}, "notes": ["The distance to the next band is the least at one k-point, among the states within 0.1 eV of the edge.", "A density-of-states mass is that of one band with both spins which would hold as many carriers.", "Spin–orbit coupling on its heavy atoms can change the masses markedly.", "The moments are held in their order, which a real crystal may have lost at 300 K. Another order, even of nearly the same energy, can halve or double a heavy mass.", "Coordinates of k are in the reciprocal axes of the conventional cell.", "The remaining notes are on the crystal's structure and ground state.", "r²SCAN leaves the 4f electron of trivalent Ce at the Fermi level, which can make an insulator a metal. A partly filled 4f shell has several states in r²SCAN, and a calculation can end in one that is up to 0.1 eV per atom above the lowest.", "r²SCAN can choose the wrong magnetic order, or give one to a crystal that really has none."], "caution": "Some of these results are doubtful; see the notes after them.", "structure": {"cell": {"a": 7.355}, "sites": [["Ca", "4a", 0, 0, 0], ["Ce", "4b", 0.5, 0.5, 0.5], ["Re", "4c", 0.25, 0.25, 0.25], ["H", "24g", 0.0088, 0.25, 0.25]], "relaxed_in": "r²SCAN", "starting_structure": "a calculated one, made by putting other elements into a structure from the Materials Project or the Crystallography Open Database and relaxing it with the learned potential PET-OMat"}, "values": {"electron_mass_mₑ": 40, "electron_density_of_states_mass_mₑ": 47, "effective_density_of_conduction_states_at_300_K_per_cm3": 8.1e+21, "conduction_bottom_at": "near k = (0.47, 0.4, 0)", "distance_to_the_next_conduction_band_of_its_spin_eV": 0.0, "distance_to_the_conduction_bottom_of_the_other_spin_eV": 0.29, "hole_mass_mₑ": 16, "hole_density_of_states_mass_mₑ": 23, "effective_density_of_valence_states_at_300_K_per_cm3": 2.7e+21, "valence_top_at": "W", "distance_to_the_next_valence_band_of_its_spin_eV": 0.98, "distance_to_the_valence_top_of_the_other_spin_eV": 0.95}, "ground_state": {"method": "r²SCAN", "program": "dft", "energy_above_hull_meV_per_atom": 0, "magnetic_order": "ferromagnetic", "kind_of_order_is_decided_in_this_method": false}, "notes_on_the_results": {"notes": ["HSE06 puts the conduction bottom at X, so the electrons' masses may differ from these.", "HSE06 puts the valence top at Γ, so the holes' masses may differ from these.", "The gap of these bands, 0.83 eV, is well under HSE06's, 2.64, so their edges may be other states than the real ones, or have other shapes.", "The conduction band may be cerium's 4f, which r²SCAN misplaces.", "The remaining notes are on the crystal's structure and ground state.", "The magnetic order is undecided, since the lowest states are too close to rank with confidence.", "Beside the open 4f shell of trivalent Ce, the gap in r²SCAN usually opens at the 4f levels, and one of this size was typically a third of HSE06's in our tests."], "on_the_method": {"known_error": "We have no test on magnets or on bands as narrow as its electrons' and holes', whose masses depend strongly on the functional, and whose real carriers often hop as small polarons."}}, "run_times": {"this_property": ["r²SCAN single point with band energies, 3 runs (9 atoms, 8×8×8 k-mesh, spin-polarised): from 8 s (bands at 29 k-points) to 8 s (bands at 2 k-points) on 4 vCPUs (AMD EPYC), summing to 24 s.", "r²SCAN single point with band energies, 3 runs (9 atoms, 8×8×8 k-mesh, spin-polarised): from 9 s (bands at 112 k-points) to 14 s (bands at 320 k-points) on 16 vCPUs (AMD EPYC), summing to 36 s.", "BoltzTraP2, band interpolation and Boltzmann transport (9 atoms, 6 bands, 104 irreducible k-points): 8 s on 4 vCPUs (Intel Xeon).", "Together these used 12 vCPU-minutes."]}}